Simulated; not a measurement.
{"formula": "MnSb2O6Se", "space_group": "C2/c", "property": "lattice thermal conductivity", "of": {"temperature_K": 300}, "method": {"name": "harmonic phonons by finite displacements in r²SCAN+U", "program": "Our DFT code for the forces and phonopy 4.13 for the interpolation, with our own scripts for the force constants and sums", "known_error": "In our tests of r²SCAN, 11 of 136 crystals with a measured structure had an imaginary mode, and in 7 crystals whose lowest mode was at 20i to 73i cm⁻¹, VASP's lay within 9 cm⁻¹ of it."}, "notes": ["The values leave out spin–orbit coupling.", "The remaining notes are on the crystal's structure and ground state.", "In our tests on oxides, the gap in r²SCAN with a U missed measured ones by 0.5 eV on average, and was about as often too wide as too narrow.", "r²SCAN+U can choose the wrong magnetic order, or give one to a crystal that really has none."], "caution": "Some of these results are doubtful; see the notes after them.", "values": {"conductivity_W_per_m_K": null}, "structure": {"cell": {"a": 9.287, "b": 5.969, "c": 11.219, "beta": 103.62}, "sites": [["Mn", "4c", 0.25, 0.25, 0], ["Sb", "8f", 0.1182, 0.2223, 0.5728], ["O", "8f", 0.0607, 0.1494, 0.0775], ["O", "8f", 0.1423, 0.021, 0.8093], ["O", "8f", 0.194, 0.428, 0.4457], ["Se", "4e", 0, 0.1517, 0.25]], "relaxed_in": "r²SCAN+U (U = 1.7 eV on Mn)", "starting_structure": "a calculated one from the Open Quantum Materials Database"}, "ground_state": {"method": "r²SCAN+U", "program": "our DFT code", "energy_above_hull_meV_per_atom": 284, "magnetic_order": "antiferromagnetic"}, "notes_on_the_results": {"notes": ["No conductivity was calculated, since the Boltzmann equation needs every phonon to be real.", "There are imaginary modes at 6 of the 6 wavevectors that were calculated. The lowest calculated mode is 134i cm⁻¹ at Γ. It has 46% of its kinetic energy on O, 40% on Se and 12% on Sb. O moves furthest. So the crystal would distort at 0 K, unless zero-point motion prevents it. Heat can make such a structure stable, which harmonic phonons can't show."]}, "run_times": {"this_property": ["Our DFT code, r²SCAN+U single point, 145 runs (spin-polarised): from 27 s (40 atoms, 60 k-points) to 5.5 min (80 atoms, 30 k-points) on 16 vCPUs, summing to 4.4 h.", "Our DFT code, PBEsol+U single point, 2 runs (40 atoms, spin-polarised): 14 s (18 k-points) and 28 s (72 k-points) on 16 vCPUs.", "Our DFT code, PBEsol+U relaxation (40 atoms, 18 k-points, spin-polarised, 10 steps): 20 s on 16 vCPUs (AMD EPYC).", "Our DFT code, PBEsol+U single point with band energies, 3 runs (40 atoms, 72 k-points, spin-polarised): from 27 s (bands at 11 k-points) to 64 s (bands at 21 k-points) on 16 vCPUs (Intel Xeon), summing to 2.4 min.", "Our DFT code, PBEsol+U DFPT permittivity and Born charges with their ground state (40 atoms, 32 k-points, further k-points of its own for the field's response, spin-polarised): 3.6 min on 16 vCPUs (Intel Xeon).", "phonopy, phonon spectrum and thermal properties from given force constants (20 atoms): 7 s on 4 vCPUs (AMD EPYC).", "phonopy, phonon density of states from given force constants (20 atoms): 4 s on 4 vCPUs (AMD EPYC).", "Together these used 72 vCPU-hours."]}}